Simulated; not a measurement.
{"step": "Al(CH3)3* → Al(CH3)2* + CH3*", "covered_by": "Al*, 24 in the cell, or 17.5 a nm²", "face": "γ-TiAl(110)", "about": "Part of a network of reactions for the thermal atomic layer deposition of TiAl on itself. The slab was cut from the crystal at rev-vdW-DF2's lattice (a = 2.808, c = 4.064 Å), and is 8.4 Å thick, with its lowest 57% of atoms held and Al outermost. Its indices are those of the usual four-atom cell, whose a is √2 times that one. In rev-vdW-DF2 it had the lowest surface energy, by only 1 to 3%, of 8 endings of 5 low-index faces that aren't polar, each in its smallest cell, at chemical potentials midway between those of the film's equilibria with its two neighbouring solids. In rev-vdW-DF2's tests of this slab with Cl, CO and an adatom, a finer k-mesh than the energies' moved an energy of adsorption by up to 0.02 eV (1.3%), a wider cell (where the site was the same) by 0.02 eV (1.4%), and more held layers by 0.09 eV (6.0%), where the percentages are of those energies' mean size. The film is taken to be this form of the crystal, though it may grow in another, or be amorphous. The clean slab has no moment in rev-vdW-DF2, but r²SCAN+rVV10 has a magnetic state that is 5 meV an atom lower, which isn't used.", "method": "Plane-wave PAW DFT in our DFT code. rev-vdW-DF2 made the structures and vibrations, from starts that learned potentials proposed, and r²SCAN+rVV10, optB88-vdW and RPBE are single points on those structures. optB88-vdW is close kin to rev-vdW-DF2, so their agreement shows little. RPBE has no dispersion, so it binds large fragments too weakly, to the slab and to each other. A star marks what is adsorbed. Energies are electronic, with no zero-point energy unless they say so. PET-MAD ran with D3 dispersion. The slab is Al48Ti36, with its lowest 48 atoms held, in a cell of 1.37 nm² by 30 Å, with a dipole correction. Its k-mesh is 2×2 shifted for structures and 3×3 for energies, which are extrapolated from a Gaussian smearing of 0.2 eV. Each energy had a search for lower electronic states. rev-vdW-DF2's also tested for a magnet, and the other methods have spin only where it found one. In a bond or a structure the slab's atoms are marked (s) and the layer's (l), and z is from the slab's highest atom under the layer alone. Atoms count as bonded within 1.22 times the sum of their covalent radii plus 0.1 Å, and hollows of different stacking aren't told apart. Wavenumbers are with the slab held still, so by the reduced mass the stretch of a bond to one of its atoms is too low, by up to about half where that atom is much the lighter. The layer is held still too, so the stretch of a heavy atom's bond to one of its light atoms can be several times too low. The layer serves as the surface. Its atoms stay near their places in the lowest arrangement found in which all touch the slab, and none of the slab's moves by over about 1.8 Å. Each energy is taken against that layer alone. Whatever the equation names is added to the whole layer. Whether such a layer would form, or last at a process's temperature, isn't tested here. Each reactant and product is at its lowest found, in a cell of its own with the whole layer.", "the_layer_alone_in_rev-vdW-DF2": {"copies_by_their_bonds": {"Al to 4 Al and 1 Ti": 12, "Al to 1 Al": 12}, "contacts_of_bonding_length_between_copies": {"Al–Al": 72}}, "search": "The learned potential PET-MAD began 18 scans and 40 guesses with the bonds half made, and refined the lowest. DFT tried 4 of its lowest paths, and a lower one may exist. Moves between sites are taken to be faster than the step.", "known_errors": ["Against 15 barriers of small molecules on Ru, Rh, Ir and NiAl, derived from measurements (three are those of functionals that match molecular beams, one of them RPBE), the mean absolute error was 0.41 eV (46% of the mean size) in rev-vdW-DF2, 0.50 (55%) in r²SCAN+rVV10, 0.35 (39%) in optB88-vdW and 0.16 (18%) in RPBE. On average rev-vdW-DF2 put the 7 from the gas 0.56 eV (77%) too low, the 5 splittings on the surface 0.29 eV (31%) too low and the 3 recombinations 0.28 eV (22%) too high. In rev-vdW-DF2, 29 differences between them of over 0.2 eV (0.87 on average) were 58% off, and 86% had the right sign. So rev-vdW-DF2 missed our pass mark (0.2 eV and 25%, with differences under 50% off and 85% right in sign). RPBE met it. Trends between faces are barely tested. No measured case had a halogen, a precursor or a large ligand, or was on Mo or a silicide.", "In all 26 whole reactions that were checked against tabulated enthalpies (of metal halides, carbonyls and RuO₄), all four methods put the way from the gaseous precursor to the film too far uphill, by a mean 1.6 to 1.9 eV a molecule (47% to 57% of the mean size). Their spread doesn't show this error, and how it's shared among the steps is unknown.", "That check is of clean faces. Among spectators only two values were checked, water's binding among O on Ru and CO's barrier to burning among O on Rh (with 0.44 of a layer, against the measured 0.5), and the mean absolute error was 0.18 eV (20% of the mean size) in rev-vdW-DF2, 0.33 (37%) in r²SCAN+rVV10, 0.18 (21%) in optB88-vdW and 0.27 (30%) in RPBE. These are too few for a pass.", "A lower arrangement may exist. A fragment that is no step's reactant has seldom had such a start.", "Of 161 random states and tops on covered faces, a search twice as long from another seed found one lower by over 0.1 eV for 29 (18%), by 1.12 eV at most, and only a higher one for 25. It found one for 1 of the 2 that had none.", "In 14 random cases with no spin in the narrower cells, VASP's r²SCAN+rVV10 gave the saddles' heights over their two ends within 0.008 eV of this program's on average (1.0% of their mean size), and 0.04 eV at worst."], "outcome": "The top is a saddle that was converged on DFT's forces, with a negative curvature along its mode. DFT relaxations from its two sides gave the structures before and after it. Those could stop at 0.05 eV/Å, so either may be a shelf and no true minimum.", "top_above_the_reactants_eV": {"covered": {"rev-vdW-DF2": 0.06, "r²SCAN+rVV10": 0.11, "optB88-vdW": 0.03, "RPBE": 0.01, "range": "0.10 eV, of values near zero (0.08 eV without RPBE)"}, "clean": {"rev-vdW-DF2": 0.03, "r²SCAN+rVV10": 0.03, "optB88-vdW": 0.02, "RPBE": 0.02}}, "top_above_the_free_molecule_eV": {"covered": {"rev-vdW-DF2": -0.79, "r²SCAN+rVV10": -0.87, "optB88-vdW": -0.86, "RPBE": -0.06, "range": "0.81 eV, 126% of their mean size (0.08 eV without RPBE)", "signs": "agree"}, "clean": {"rev-vdW-DF2": -0.95, "r²SCAN+rVV10": -1.17, "optB88-vdW": -0.92, "RPBE": -0.12}}, "top_above_the_products_eV": {"covered": {"rev-vdW-DF2": 0.14, "r²SCAN+rVV10": 0.08, "optB88-vdW": 0.14, "RPBE": 0.23, "range": "0.15 eV, 102% of their mean size (0.06 eV without RPBE)"}, "clean": {"rev-vdW-DF2": -0.09, "r²SCAN+rVV10": -0.23, "optB88-vdW": -0.04, "RPBE": 0.06}}, "reaction_energy_eV": {"covered": {"rev-vdW-DF2": -0.08, "r²SCAN+rVV10": 0.03, "optB88-vdW": -0.11, "RPBE": -0.22, "range": "0.25 eV, 227% of their mean size (0.14 eV without RPBE)", "signs": "too near zero to tell"}, "clean": {"rev-vdW-DF2": 0.12, "r²SCAN+rVV10": 0.27, "optB88-vdW": 0.07, "RPBE": -0.05}}, "rise_of_the_top_from_the_clean_face_eV": {"rev-vdW-DF2": 0.17, "r²SCAN+rVV10": 0.3, "optB88-vdW": 0.06, "RPBE": 0.06, "range": "0.24 eV, 163% of their mean size (0.24 eV without RPBE)", "signs": "agree"}, "rates": {"about": "By transition-state theory, at kT/h over the highest in free energy of the top and the two sides, with no tunnelling, diffusion or count of equivalent paths. Where two fragments meet, a constant is per site, and is to be multiplied by both coverages. The adsorbate's atoms vibrate harmonically on a rigid slab, with imaginary modes and those under 50 cm⁻¹ raised to that, which understates the entropy of what is loosely bound. They leave out the layer's own vibrations and the entropy of its arrangements.", "°C": [200, 300, 400], "forward": {"rev-vdW-DF2_zero_point_change_to_the_top_eV": -0.02, "rev-vdW-DF2_prefactor_over_the_top_at_300_°C_per_s": "5.3e+12", "log10_rate_constant_per_s": {"rev-vdW-DF2": [12.3, 12.4, 12.4], "r²SCAN+rVV10": [11.7, 11.9, 12.0], "optB88-vdW": [12.5, 12.6, 12.6], "RPBE": [12.8, 12.8, 12.8], "range": [1.1, 0.9, 0.8], "range_without_RPBE": [0.8, 0.7, 0.6]}}, "backward": {"rev-vdW-DF2_zero_point_change_to_the_top_eV": 0.01, "rev-vdW-DF2_prefactor_over_the_top_at_300_°C_per_s": "2.1e+11", "log10_rate_constant_per_s": {"rev-vdW-DF2": [9.8, 10.0, 10.2], "r²SCAN+rVV10": [10.4, 10.6, 10.7], "optB88-vdW": [9.8, 10.0, 10.2], "RPBE": [8.8, 9.2, 9.5], "range": [1.6, 1.4, 1.2], "range_without_RPBE": [0.6, 0.6, 0.5]}}, "from_the_gas": {"about": "Of an ideal gas that is trapped at every collision, and then either leaves or takes this step, on 15 sites a nm².", "collisions_per_site_and_s_at_10_Pa": [9500.0, 8600.0, 8000.0], "log10_chance_per_collision": {"rev-vdW-DF2": [0.0, 0.0, 0.0], "r²SCAN+rVV10": [0.0, 0.0, 0.0], "optB88-vdW": [0.0, 0.0, 0.0], "RPBE": [-4.6, -4.5, -4.5], "range": [4.6, 4.5, 4.5], "range_without_RPBE": [0.0, 0.0, 0.0]}}}, "in_rev-vdW-DF2": {"apart": {"Al(CH3)3*": "Al to 2 Al; C to 1 Al", "Al(CH3)2*": "Al to 2 Al", "CH3*": "C to 1 Al"}, "along_the_path": {"before": {"eV_against_the_top_on_the_structures_mesh": -0.06, "parting_Al1–C10_Å": 2.27, "bonded": "Al to 2 Al; C to 1 Al"}, "top": {"eV_against_the_top_on_the_structures_mesh": 0.0, "parting_Al1–C10_Å": 2.79, "bonded": "Al to 1 Al; C to 1 Al"}, "after": {"eV_against_the_top_on_the_structures_mesh": -0.18, "parting_Al1–C10_Å": 4.2, "bonded": "Al to 2 Al; C to 1 Al"}}, "at_the_top": {"bonds_to_the_slab_Å": {"Al1–Al(l)": [2.58], "C10–Al(l)": [2.02]}, "own_bonds_Å": {"Al1–C2": 1.97, "Al1–C6": 1.97}, "bader_charge_e": -0.27, "bader_charges_e": {"Al1": 1.96, "C2": -0.72, "C6": -0.72, "C10": -0.73}, "work_function_eV": {"the_layer_alone": 4.44, "with_it": 4.3}, "wavenumbers_cm-1": "34i 41 57 88 92 112 114 127 133 140 205 227 435 547 573 583 600 609 648 668 703 1167 1172 1177 1365 1390 1393 1394 1401 1427 2862 2918 2920 2941 2988 2989 2998 2999 3002", "structure_Å": "Al1 0.00 0.00 5.34; C2 1.70 0.29 6.30; H3 2.56 -0.15 5.76; H4 1.90 1.37 6.38; H5 1.68 -0.13 7.32; C6 -1.74 -0.11 6.26; H7 -2.50 -0.65 5.66; H8 -1.64 -0.62 7.23; H9 -2.13 0.90 6.44; C10 0.13 -2.77 5.01; H11 -0.88 -2.90 5.43; H12 0.67 -3.73 5.16; H13 0.70 -2.08 5.67; Al(l) 0.02 0.47 2.81; Al(l) 0.06 -2.45 3.02"}}, "notes": ["Where a top lies below the reactants or the products, the barrier is only the rise to the higher of those."], "doubts": ["Some of these results are doubtful; see the notes after them."], "notes_on_the_results": {"doubts": ["In rev-vdW-DF2 1 of 5 starts of Al(CH3)3* didn't stay as they were. The lowest of those became Al(CH3)* + 2 CH3*, 0.35 eV below the given state, which may be short-lived.", "In rev-vdW-DF2 2 of 5 starts of Al(CH3)3* on the clean face didn't stay as they were. The lowest of those became Al(CH3)* + 2 CH3*, 0.21 eV below the given state, which may be short-lived.", "In rev-vdW-DF2 1 of 4 starts of Al(CH3)2* didn't stay as they were. The lowest of those became Al(CH3)* + CH3*, 0.06 eV below the given state, which may be short-lived.", "In rev-vdW-DF2 5 of 7 starts of Al(CH3)2* on the clean face didn't stay as they were. The lowest of those became Al(CH3)* + CH3*, 0.29 eV below the given state, which may be short-lived."]}, "run_times": ["a search for a fragment's layers with the learned potential PET-MAD (114 atoms): 3,559 s on 16 vCPUs (AMD EPYC).", "anneals by molecular dynamics, and relaxations with a learned potential, and not DFT (108 atoms): 106 s on one shared H100.", "relaxations with a learned potential, and not DFT (108 atoms): 1 s on one shared H100.", "rev-vdW-DF2 relaxation of a slab in our DFT code, 2 runs (108 atoms): 40 to 59 s each on 16 vCPUs (AMD EPYC).", "rev-vdW-DF2 single point on a slab in our DFT code, with a search for lower electronic states, 4 runs (108 to 121 atoms): 25 to 550 s each on 16 vCPUs (AMD EPYC, Intel Xeon).", "a search for a fragment's poses with the learned potential PET-MAD (121 atoms): 1,579 s on 16 vCPUs (AMD EPYC).", "a search for a step's saddles with the learned potential PET-MAD (121 atoms): 1,564 s on 16 vCPUs (AMD EPYC).", "rev-vdW-DF2 search for a saddle and its ends in our DFT code, with the learned potential PET-MAD choosing the steps (121 atoms): 3,352 s on 16 vCPUs (Intel Xeon).", "r²SCAN+rVV10 single point on a slab in our DFT code, with a search for lower electronic states, 2 runs (108 to 121 atoms): 341 to 521 s each on 16 vCPUs (Intel Xeon).", "optB88-vdW single point on a slab in our DFT code, with a search for lower electronic states, 2 runs (108 to 121 atoms): 95 to 154 s each on 16 vCPUs (Intel Xeon).", "RPBE single point on a slab in our DFT code, with a search for lower electronic states, 2 runs (108 to 121 atoms): 35 to 58 s each on 16 vCPUs (AMD EPYC).", "rev-vdW-DF2 force constants of an adsorbate by finite differences in our DFT code, 3 runs (121 atoms): 592 to 691 s each on 16 vCPUs (AMD EPYC, Intel Xeon)."]}